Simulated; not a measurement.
{"formula": "SrCoZn2Ga", "space_group": "P4/mmm", "property": "surface energy and work function", "of": {"face": "(0 0 1)", "terminations": ["CoZn2, with SrGa at 2.27 Å beneath it as cut", "SrGa, with CoZn2 at 2.27 Å beneath it as cut"]}, "method": {"name": "r²SCAN on a slab", "program": "dft", "known_error": "In our r²SCAN tests on four faces of Fe and Ni, work functions were 0.25 to 1.0 eV too low, and Fe's mean surface energy matched measurement; other magnets' are untested."}, "notes": ["The slab was started in the crystal's magnetic order, and no other was tried at the face.", "The surface stress is rough: in our test on one face of a metal, it went from 0.8 to 1.9 N/m with the mesh and the thickness.", "The moments are sizes, for each element's outermost atoms, however deep those lie. Each is within a sphere whose radius is about 0.4 of its atom's shortest bond, so a change in that bond at the face changes the value by that alone.", "The cut breaks 18.3 Sr–Zn (3.26 Å) and 4.6 Co–Ga (2.27 Å) bonds per nm², for the two new faces together.", "The slab's two sides differ, so its energy and stress are their means, and any pair of numbers is in the order of the terminations.", "The slab is bare and stoichiometric. A learned potential (PET-OMat) chose its cut and starting positions, from which r²SCAN relaxed it, with its middle held. A reconstruction may have been missed, and no other thickness was tried.", "The remaining notes are on the crystal's structure and ground state.", "r²SCAN puts the magnetic metals Cr, Fe and Co too low in energy beside many of their compounds, so one that has been made can seem unstable, most of all where that element is among its competing phases.", "r²SCAN can give a metal moments that are too large, or that the real one lacks, and can choose the wrong order."], "structure": {"cell": {"a": 4.67, "c": 4.536}, "sites": [["Sr", "1a", 0, 0, 0], ["Co", "1d", 0.5, 0.5, 0.5], ["Zn", "2e", 0, 0.5, 0.5], ["Ga", "1c", 0.5, 0.5, 0]], "relaxed_in": "r²SCAN", "starting_structure": "a calculated one from the Alexandria database", "slab": {"atoms": 30, "thickness_A": 13.6, "surface_cell": {"a": 6.6, "b": 6.6, "gamma": 90.0}}}, "values": {"mean_surface_energy_J_per_m2": 1.16, "work_function_eV": [4.36, 2.89], "mean_tensile_surface_stress_averaged_over_directions_N_per_m": 2.0, "outer_atoms_move_out_from_slab_middle_A": [{"Co": -0.08, "Zn": 0.41}, {"Sr": 0.33, "Ga": 0.0}], "moment_within_spheres_of_topmost_atoms_μB": [{"Co": 0.99}, {"Co": 1.22}], "their_moment_within_spheres_in_the_crystal_μB": [{"Co": 0.86}, {"Co": 0.86}]}, "ground_state": {"method": "r²SCAN", "program": "dft", "energy_above_hull_meV_per_atom": 102, "magnetic_order": "antiferromagnetic"}, "notes_on_the_results": {"notes": ["Another cut of this face gives 1.21 J/m²."]}, "run_times": {"this_property": ["The learned potential PET-OMat, first guess at the structure, which DFT may not use (10 atoms): 10 s on 4 vCPUs (AMD EPYC).", "The learned potential PET-OMat, screening and relaxations of candidate slabs, 3 runs (at most 96 atoms): from 84 s (1 face) to 6.3 min (12 faces) on 16 vCPUs (AMD EPYC), summing to 9.3 min.", "r²SCAN relaxation in a fixed cell, 6 runs (spin-polarised, cell with vacuum): from 34 s to 3.3 min (both of those: 30 atoms, 36 k-points, 4 steps) on 16 vCPUs, summing to 11 min.", "r²SCAN single point, 9 runs (spin-polarised): from 50 s (10 atoms, 1,215 k-points) to 5.2 min (30 atoms, 81 k-points, cell with vacuum) on 16 vCPUs, summing to 20 min.", "Together these used 11 vCPU-hours.", "These runs were for 6 cuts of its faces together."]}}